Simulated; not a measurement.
{"material": "amorphous Zr₃₀Hf₂₅Si₂₅Mg₂₀ oxide", "family": "amorphous high-κ oxides", "design": {"base": "Zr", "second": "Si", "second_percent": 25, "third": "Mg", "third_percent": 20, "fourth": "Hf", "fourth_percent": 25, "nitrogen": 0}, "nominal_atomic_percent": {"Hf": 8.93, "Mg": 7.14, "O": 64.29, "Si": 8.93, "Zr": 10.71}, "method": "The learned potential PET-MAD-S 1.6 cooled 6 melts of about 101 atoms (starting temperature 4400 to 4500 K) at 96 to 99 K/ps, with its pressure corrected to DFT's, to 45% of their starting temperature, and then to 300 K in a few ps. r²SCAN+rVV10 then relaxed each glass's atoms and volume at 0 K. Springs kept the hot anions from pairing. So fast a quench leaves more disorder than a real glass has, and the composition may really crystallise or unmix. VASP then calculated the cells in r²SCAN+rVV10 at one k-point, without spin. A cell counts as relaxed if no force is over 0.15 eV/Å. A learned potential proposes how the ions follow a strain or a field, and directions in which it slides are pinned. That can leave one cell's modulus a fifth too high. The moduli are Voigt's averages, an upper bound. Neighbours are counted within 1.32 times the cation's usual distance to its three nearest anions, and their means are over the cations. The mean bond length averages each kind of bond's median. The formation energy is from the elements' crystals and molecules, whose runs had their own cutoff and k-meshes, with no correction. The electrons' responses are plain r²SCAN's. The spectrum is of independent electrons on a finer mesh, with the empty bands raised by HSE06's shift. Tauc's line is fitted where α is 30,000 to 200,000 per cm, and no gap is given where it ends well below the cells' lowest transitions. The index is at 633 nm, from ε∞ in a finite field, with that spectrum's dispersion.", "check_against_measurements": {"summary": "Against measurements on dense films and bulk glasses of oxides and oxynitrides, this method's mean error, and its root-mean-square error in a change, were: density 1% low and 5% (45 cases); Young's modulus 18% low and 21% (29 cases); index 1% high and 3% (34 cases); dielectric constant κ 3% low and 37% (76 cases); Tauc gap 13% low and 23% (31 cases, and 1 with no value). Over amorphous materials of all sorts, they were 1% high and 2% for 50 bond lengths, and 1% high and 13% for 53 coordination numbers. No formation energy or thermal conductivity was compared.", "properties": {"density": {"bar": "met", "least_change_taken_as_resolved": "12%"}, "Young's modulus": {"bar": "missed, with an error in a change of 21% (23% among films), against a bar of 11% and 64% for predicting no change", "least_change_taken_as_resolved": "26%"}, "refractive index": {"bar": "missed, with an error in a change of 4.1% among films, against a bar of 3.5% and 19% for predicting no change", "least_change_taken_as_resolved": "7%"}, "dielectric constant κ": {"bar": "missed, with an error in a change of 37% (45% among films), against a bar of 15% and 90% for predicting no change", "least_change_taken_as_resolved": "57%"}, "Tauc gap": {"bar": "missed, with an error in a change of 23%, against a bar of 9% and 39% for predicting no change", "least_change_taken_as_resolved": "26%"}, "mean bond length": {"bar": "missed, with an error in a change of 2.7% among films, against a bar of 2% and 22% for predicting no change", "least_change_taken_as_resolved": "4%"}, "mean coordination number": {"bar": "missed, with an error in a change of 13% (15% among films), against a bar of 10% and 69% for predicting no change", "least_change_taken_as_resolved": "17%"}}}, "known_limit": "In the comparison with measurements, five of nine films with much La or Zr had a calculated κ of 1.6 to 1.8 times the measured one, though two of LaLuO₃ had a third too little. So a rise in κ that comes from adding either may not be real.", "density_g_per_cm3": {"mean": 5.329, "standard_error": 0.044, "cells": 6}, "youngs_modulus_gpa": {"mean": 117.694, "standard_error": 3.857, "cells": 6}, "refractive_index": {"mean": 1.901, "standard_error": 0.011, "cells": 4}, "static_dielectric_constant": {"mean": 13.823, "standard_error": 0.369, "cells": 4}, "tauc_gap_ev": {"mean": 5.55, "standard_error": 0.076, "cells": 4}, "mean_coordination": {"mean": 5.458, "standard_error": 0.032, "cells": 6}, "mean_bond_length_angstrom": {"mean": 2.009, "standard_error": 0.004, "cells": 6}, "formation_energy_ev_per_atom": {"mean": -3.373, "standard_error": 0.006, "cells": 6}, "reuss_lower_bound_on_youngs_modulus_gpa": 108.033, "neighbours": {"Hf": {"O": {"number": 6.111, "median_distance_angstrom": 2.1}}, "Mg": {"O": {"number": 5.163, "median_distance_angstrom": 2.05}}, "O": {"Hf": {"number": 0.848, "median_distance_angstrom": 2.1}, "Mg": {"number": 0.571, "median_distance_angstrom": 2.05}, "Si": {"number": 0.566, "median_distance_angstrom": 1.632}, "Zr": {"number": 1.046, "median_distance_angstrom": 2.117}}, "Si": {"O": {"number": 4.074, "median_distance_angstrom": 1.632}}, "Zr": {"O": {"number": 6.262, "median_distance_angstrom": 2.117}}}, "spectrum": {"note": "Near and below the gap it includes the defect states that so fast a quench leaves.", "photon_energy_ev": [4.6, 5.1, 5.6, 6.1, 6.6, 7.1, 7.6, 8.1, 8.6], "epsilon_2": [0.0, 0.0, 0.045, 0.361, 1.278, 2.461, 3.3, 3.784, 3.924]}, "notes_on_the_results": {"remarks": ["HSE06's highest filled and lowest empty levels at Γ, which may be a defect's, lie 5.19, 5.51, 5.32, 5.40 eV apart in the cells. It puts the six levels on each side of the gap 1.17 eV further apart, on average, than r²SCAN does.", "Tauc's line is fitted to the cells' mean r²SCAN spectrum of independent electrons, raised by that much, where α is 30,000 to 200,000 cm⁻¹. α first reaches 10,000 cm⁻¹ at 5.75 eV and 100,000 cm⁻¹ at 6.40 eV.", "The cells' own indices are 1.931, 1.901, 1.886, 1.887, and those cells' mean density is 5.321 g/cm³."]}, "run_times": ["melt and quench on the learned potential PET-MAD-S 1.6 (with VASP's single points, to correct its pressure), 6 runs (98 to 103 atoms): 5,741 to 18,118 s each on 4 vCPUs (AMD EPYC).", "r²SCAN+rVV10 relaxation in VASP, 6 runs (98 to 103 atoms): 280 to 866 s each on 16 vCPUs (AMD EPYC, Intel Xeon).", "r²SCAN response to a field in VASP, 4 runs (98 to 101 atoms): 1,260 to 2,669 s each on 16 vCPUs (AMD EPYC, Intel Xeon).", "r²SCAN+rVV10 force constants in VASP, 4 runs (98 to 101 atoms): 422 to 864 s each on 16 vCPUs (AMD EPYC).", "r²SCAN+rVV10 elastic constants in VASP, 6 runs (98 to 103 atoms): 694 to 1,711 s each on 16 vCPUs (AMD EPYC).", "HSE06 levels in VASP, 4 runs (98 to 101 atoms): 180 to 291 s each on 16 vCPUs (AMD EPYC).", "r²SCAN optical spectrum in VASP, 4 runs (98 to 101 atoms): 577 to 1,504 s each on 16 vCPUs (AMD EPYC)."]}